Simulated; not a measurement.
{"formula": "LiNiPdF6", "space_group": "P4_2nm", "property": "effective masses", "method": {"name": "r²SCAN+U without spin–orbit coupling or phonons, as the bare bands' conductivity masses, averaged over each edge's carriers at 300 K", "program": "The DFT code and BoltzTraP2 26.3.1"}, "notes": ["A carrier's mass is the harmonic mean over directions.", "The distance to the next band is the least at one k-point, among the states within 0.1 eV of the edge.", "The masses are averaged over magnetic domains.", "The moments are held in their order, which a real crystal may have lost at 300 K. Another order, even of nearly the same energy, can halve or double a heavy mass.", "Values are capped at 50 mₑ. A heavier mass is only rough, and the interpolation's noise can make it far too light.", "These masses can depend strongly on the U, and with the same U two codes differed by a quarter in one of our tests. Real carriers in such a crystal may hop as small polarons, which are left out.", "The remaining notes are on the crystal's structure and ground state.", "r²SCAN+U can choose the wrong magnetic order, or give one to a crystal that really has none."], "caution": "Some of these results are doubtful; see the notes after them.", "structure": {"cell": {"a": 4.635, "c": 9.433}, "sites": [["Li", "2a", 0, 0, 0], ["Ni", "2a", 0, 0, 0.3357], ["Pd", "2a", 0, 0, 0.6695], ["F", "4c", 0.1975, 0.1975, 0.4981], ["F", "4c", 0.1999, 0.1999, 0.8381], ["F", "4c", 0.1983, 0.1983, 0.1704]], "relaxed_in": "r²SCAN+U (U = 2.4 eV on Ni)", "starting_structure": "a calculated one from the Alexandria database"}, "values": {"electron_mass_mₑ": 9.4, "electron_masses_by_direction_mₑ": {"in the ab plane": 7.6, "along c": 18}, "electron_density_of_states_mass_mₑ": 6.4, "effective_density_of_conduction_states_at_300_K_per_cm3": 4.1e+20, "distance_to_the_next_conduction_band_of_its_spin_eV": 0.0, "hole_mass_mₑ": "over 50", "hole_masses_by_direction_mₑ": {"in the ab plane": "over 50", "along c": "over 50"}, "hole_density_of_states_mass_mₑ": 28, "effective_density_of_valence_states_at_300_K_per_cm3": 3.8e+21, "distance_to_the_next_valence_band_of_its_spin_eV": 0.0}, "ground_state": {"method": "r²SCAN+U", "program": "dft", "energy_above_hull_meV_per_atom": 23, "magnetic_order": "antiferromagnetic"}, "notes_on_the_results": {"notes": ["Holes: 70 mₑ in the ab plane and 140 along c, with a harmonic mean of 84. Their density-of-states mass, with all bands and valleys, is 28.2 mₑ. At the edge's own wavevector, the next band of its spin lies 0.01 eV lower. Among the states within 0.1 eV of the edge, that vertical distance falls to zero.", "The gap of these bands, 0.95 eV, is well under HSE06's, 2.63, but HSE06 can overstate the gaps of such compounds, so either may be the nearer.", "The magnetic cell is twice as large as the crystal's primitive cell. That folds the bands, so the next band can be the same one, brought from another wavevector.", "The remaining notes are on the crystal's structure and ground state.", "In its magnetic order, a distortion strains the crystal by up to 1.8% and shifts atoms by up to 0.10 Å, which is averaged out in the structure that is given.", "The crystal has moments on Pd, which has no U, and in our tests on such compounds the gap in r²SCAN+U was typically a third of HSE06's."], "on_the_method": {"known_error": "We have no test on magnets or on bands as narrow as its electrons' and holes', whose masses depend strongly on the functional and the U, and whose real carriers often hop as small polarons."}}, "run_times": {"this_property": ["r²SCAN+U single point with band energies, 5 runs (36 atoms, 128 k-points, spin-polarised): from 42 s (bands at 46 k-points) to 10 min (bands at 320 k-points) on 16 vCPUs, summing to 18 min.", "BoltzTraP2, band interpolation and Boltzmann transport (36 atoms, 8 bands, 167 irreducible k-points): 3 s on 4 vCPUs (Intel Xeon).", "Together these used 4.9 vCPU-hours."]}}